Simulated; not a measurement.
{"formula": "Ba2HfSe2S2", "space_group": "I4/mmm", "property": "point defect", "of": {"defect": "interstitial H"}, "method": {"name": "r²SCAN+rVV10 supercell at one k-point, searched from several starting structures in PBEsol, corrected for its size, and set against HSE06's band edges", "program": "VASP 6.6.1, with our DFT code for the band edges and the permittivity, and pydefect 0.10.1 for the correction", "known_error": "Hydrogen's levels were 0.07 eV from measured ones on average in eight semiconductors; formation energies were 0.5 eV off for Schottky and Frenkel pairs, nearly all in halides, and a like calculation of neutral oxygen vacancies was 0.8 eV off."}, "notes": ["Charges from +1 to −1 were calculated, in a supercell of 56 atoms whose images lie 9.9 Å apart. There, at one mean-value k-point, away from Γ, VASP relaxed eleven defect structures with PBEsol, and then, with r²SCAN+rVV10, the best at each charge that the defect held. A relaxation stops, often at its first step in the second functional, once it is predicted to gain under 4 meV more in the first or 8 meV in the second, and that gain is counted. One that runs out of steps may have up to 50 meV left. The size correction (after Kumagai and Oba) uses a static permittivity of 17 to 30 by axis.", "H₂ is taken as no richer than at 1000 K and 1 bar, and all else is at 0 K. Steam and hydrogen's other gaseous compounds are counted only as solids at 0 K, so in a crystal that hydrogen reduces easily the true formation energy is higher.", "Only its likeliest places were calculated, so a lower one may have been missed. Only the nearest neighbours are listed, so longer bonds may be left out.", "The remaining notes are on the crystal's structure and ground state.", "With spin–orbit coupling a gap in r²SCAN+rVV10 is usually too narrow, so it needn't be nearer the real one than the gap without."], "caution": "Some of these results are doubtful; see the notes after them.", "structure": {"cell": {"a": 4.939, "c": 16.352}, "sites": [["Ba", "4e", 0, 0, 0.3611], ["Hf", "2a", 0, 0, 0], ["Se", "4e", 0, 0, 0.1644], ["S", "4c", 0, 0.5, 0]], "relaxed_in": "r²SCAN+rVV10", "starting_structure": "a calculated one from the Alexandria database"}, "values": {"host_band_gap_eV": 1.41, "stable_charges": [1, 0], "transition_levels": [{"charges": "+1/0", "above_valence_band_eV": 1.4, "below_conduction_band_eV": 0.01, "kind": "shallow donor"}], "formation_energy_with_fermi_level_at_valence_band_top_eV": {"+1": 0.03, "0": 1.43}, "formation_energy_with_fermi_level_in_mid_gap_eV": 0.74, "growth_for_these_energies": {"favours_the_defect": "most", "chemical_potentials_from_elements_at_0_K_eV": {"H": -0.71}, "in_equilibrium_with": ["H₂ gas at 1000 K and 1 bar"]}}, "ground_state": {"method": "r²SCAN+rVV10", "program": "our DFT code", "energy_above_hull_meV_per_atom": 0, "magnetic_order": "none"}, "notes_on_the_results": {"notes": ["Aligned by the mean electrostatic potential, HSE06's valence-band top lies 0.30 eV below r²SCAN+rVV10's, and its conduction-band bottom 0.11 eV above r²SCAN+rVV10's, whose gap is 0.99 eV with the supercell's settings. These values leave out spin–orbit coupling, which narrows the ground state's gap by 0.11 eV. Unless it is said below, a deep level stays put while those edges move, so its depth changes by that edge's shift.", "The level (+1/0) is shallow: no deeper state of its electron was found by a search that began in PBEsol, and a hydrogen-like model with a calculated band mass of 0.28 free-electron masses binds it by under 0.01 eV.", "At a charge of +1, it has 1 Se at 1.49 Å.", "With the Fermi level at the valence-band top, the formation energy is 3.77 eV at a charge of −1. By these runs that charge is never stable, and in a larger cell the defect may not keep it.", "The remaining notes are on the crystal's structure and ground state.", "At its size, the gap in r²SCAN+rVV10 is typically 20 to 40% too narrow, by our tests, and can be under half the real one."]}, "run_times": {"this_property": ["Our DFT code, r²SCAN single point, 2 runs (7 atoms): 9 s (75 k-points) and 11 s (243 k-points) on 4 vCPUs (AMD EPYC).", "Our DFT code, r²SCAN single point with band energies, 2 runs (7 atoms, 147 k-points): 10 s (bands at 7 k-points) and 16 s (bands at 65 k-points) on 4 vCPUs (AMD EPYC).", "Our DFT code, HSE06 single point with band energies (7 atoms, 72 k-points, bands at 1 k-point): 33 s on 16 vCPUs (AMD EPYC).", "Our DFT code, r²SCAN single point with band energies (7 atoms, 147 k-points, bands at 4 k-points): 15 s on 4 vCPUs (Intel Xeon).", "Our DFT code, r²SCAN DFPT Γ-point phonons, permittivity and Born charges with their ground state (7 atoms, 147 k-points, further k-points of its own for the field's response): 24 s on 16 vCPUs (AMD EPYC).", "pydefect, finite-size charge corrections, 12 runs: 2 to 3 s each on 4 vCPUs, summing to 25 s.", "Its runs, timed or not, include those on the perfect crystal, and any on an element, but not those behind its hull of competing phases."]}}